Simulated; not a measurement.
{"property": "binding energies and charge levels of a defect pair", "host": "bulk 2H-MoS₂", "formula": "MoS2", "space_group": "P6_3/mmc", "defect": "N on a site of S next to Se on a site of S", "symbol": "N_S–Se_S", "method": "The defects' values and the gaps are calculated by DFT, and not measured. The main ones are the hybrid HSE06's, with r²SCAN's beside them where those were obtained. The program is the DFT code, a plane-wave PAW code, at 420 eV, with one mean-value k-point in each supercell. In every functional the cell is held at the measured lattice, and the host's sites and the distances between them are r²SCAN's. At each charge r²SCAN relaxed many starts in the small cell (sites, bonds made or broken, spins and random moves), and the best of those in the main cell. HSE06 then relaxed the best few at the charges that might be stable, with further starts where a carrier might settle on one atom. Charged cells have Kumagai and Oba's correction (Phys. Rev. B 89, 195205), by our own code, with the static permittivity. Band edges are the perfect crystal's in the same functional, a hybrid's from a coarse mesh plus r²SCAN's change to a fine one, and they aren't shifted to the measured gap. As a check of the size, r²SCAN's lowest structures were relaxed again in the large cell. There is no spin–orbit coupling, dispersion term or vibrational energy. Each run's spin is collinear and fixed. Open shells with no net spin were tried only on dangling bonds in a covalent crystal, or where some moments had turned over by themselves. Holes on separate anions were mostly tried only with parallel spins, so their net spin is undecided.", "known_error": "Against 60 measured levels of pairs, most of them in Si and none a deep one in an oxide, this method's HSE06 missed by 0.09 eV on average and by at most 0.42, so close levels or spins may be in the wrong order, and 14 of the 60 came out metastable or at or beyond a band's edge. Against 18 measured binding energies HSE06 missed by 0.21 eV on average and by at most 0.74, nearly always binding too strongly. Other functionals' values weren't checked against measurements. Levels in wide-gap oxides and nitrides are probably less sure, since they move with the share of exact exchange. The large cell moved about 95% of r²SCAN's levels and bindings by 0.09 eV or less, though it tends to move a layered host's further. Searching 61 defects again, with three times the random moves, found a lower state in HSE06 for 5 of them, by 0.2 to 0.5 eV, and at 7 of 183 stable charges.", "definitions": "The two parts are nearest neighbours of their kinds of site, and an interstitial lies beside its partner or on an atom beside it. A binding energy is the separate parts' energy less the pair's, so it's positive where they attract. At a fixed charge the parts share it in the cheapest way that their counted states allow, which may leave a hole (h⁺) or an electron (e⁻) to the crystal. At a given Fermi level each has its own stable charge, and electrons come and go at that level. A neutral defect is the lowest of its neutral state and its charged ones with their carriers given to the crystal, at the band's edge or self-trapped. Each charge has the lowest sites, shape and spin that were found for it, so a level may join states on unlike sites. Levels are thermodynamic. Stable charges, structures and unlabelled values are HSE06's. A level at or just beyond an edge is of a localised state, and may lie inside the real gap, above all where HSE06's is too narrow. Another functional's values are for the same charges, from its own valence band, and may lie outside its own gap. They're left out where no such state was obtained in it, or its lowest isn't counted. A state isn't counted if a carrier has over 30% of its weight spread on the far half of the atoms, so shallow, hydrogen-like levels are missing, and such a donor or acceptor shows as charged across the gap. Nor is one in which the host breaks down at an extreme charge, by joining its anions with more holes than the parts bring or by further atoms leaving their sites, though most that have a milder charge's shape do count, as do most pairs with v_O at +2. Such states weren't searched in full. A state's energy is its cell's less the perfect cell's, with its electrons exchanged at the valence band's top and no reservoir for its atoms. Its nearest atoms are in Å from its middle. An atom's moment is the spin in its share of the cell, which can be a neighbour's dangling bond's. A small v is a vacancy.", "notes_with_values_in_HSE06_unless_they_name_another_method": ["Some of these results are doubtful; see the notes after them."], "band_gap_eV": {"HSE06": 1.44, "r2SCAN": 1.0}, "binding_energies": {"at_fixed_charge": [{"reaction": "N_S(0) + Se_S(0) → N_S–Se_S(0)", "binding_eV": {"HSE06": 0.03, "r2SCAN": 0.03, "r2SCAN_in_the_large_cell": 0.03}}, {"reaction": "N_S(-1) + Se_S(0) → N_S–Se_S(-1)", "binding_eV": {"HSE06": 0.03, "r2SCAN": 0.03, "r2SCAN_in_the_large_cell": 0.03}}], "by_fermi_level_in_HSE06": [{"fermi_level": "the valence band's top", "reaction": "N_S(0) + Se_S(0) → N_S–Se_S(0)", "binding_eV": {"HSE06": 0.03}}, {"fermi_level": "mid-gap", "reaction": "N_S(-1) + Se_S(0) → N_S–Se_S(-1)", "binding_eV": {"HSE06": 0.03}}, {"fermi_level": "the conduction band's bottom", "reaction": "N_S(-1) + Se_S(0) → N_S–Se_S(-1)", "binding_eV": {"HSE06": 0.03}}], "between_neutral_defects_in_HSE06": {"binding_eV": {"HSE06": 0.03}, "with_their_carriers_in_the_crystal": []}, "further_apart_in_r2SCAN": {"charge": -1, "about": "Some pairings beyond nearest neighbours, on the nearest pair's kinds of site, each relaxed once at its spin, with no search. A negative energy means that it's bound more strongly.", "pairings": [{"sites_apart_Å": 4.44, "energy_above_the_nearest_pair_eV": {"r2SCAN": 0.04}}, {"sites_apart_Å": 4.77, "energy_above_the_nearest_pair_eV": {"r2SCAN": 0.01}}]}}, "stable_charges_in_HSE06": [0, -1], "charge_transition_levels": [{"transition": "(0/-1)", "above_valence_band_eV": {"HSE06": 0.28, "r2SCAN": 0.12, "r2SCAN_in_the_large_cell": 0.11}, "below_conduction_band_in_HSE06_eV": 1.16}], "parts_alone": {"N_S": {"stable_charges_in_HSE06": [0, -1], "charge_transition_levels": [{"transition": "(0/-1)", "above_valence_band_eV": {"HSE06": 0.28, "r2SCAN": 0.12, "r2SCAN_in_the_large_cell": 0.11}, "below_conduction_band_in_HSE06_eV": 1.16}]}, "Se_S": {"stable_charges_in_HSE06": [0], "charge_transition_levels": []}}, "states": [{"method": "HSE06", "charge": 1, "stable_for_fermi_levels_eV": null, "net_spin_μB": 0, "structure": "One Se lies on a 3-fold site of S, with 3 Mo at 2.53 Å, 1 N at 2.75 Å and 6 S at 3.19 Å. One N lies 0.64 Å from a 3-fold site of S, with 3 Mo at 1.98 Å. Those two atoms are 2.75 Å apart.", "energy_eV": {"HSE06": -4046.714}, "of_which_Kumagai_Oba_correction_eV": 0.062}, {"method": "HSE06", "charge": 0, "stable_for_fermi_levels_eV": [0.0, 0.28], "net_spin_μB": 1, "structure": "One N lies 0.60 Å from a 3-fold site of S, with 3 Mo at 1.99 Å. One Se lies on a 3-fold site of S, with 3 Mo at 2.50 to 2.52 Å, 5 S at 3.14 to 3.22 Å and 1 N at 3.21 Å. Those two atoms are 3.21 Å apart. Its largest moments, in μB, are 0.25 on N.", "energy_eV": {"HSE06": -4046.815}, "of_which_Kumagai_Oba_correction_eV": 0, "nearest_atoms": ["N -0.78 -1.35 0.37", "Se 0.78 1.35 -0.37", "Mo 0.73 -0.50 1.35", "Mo -2.28 -0.48 1.35", "Mo -0.78 -3.08 1.36", "Mo -0.79 2.33 1.31", "Mo 2.40 2.32 1.30", "S -0.78 -1.34 3.02", "S 2.35 -1.36 -0.21", "S -2.35 1.36 -0.21", "S -2.34 -4.04 -0.21", "S 0.78 -4.04 -0.20", "S -3.90 -1.34 -0.21", "S 0.81 1.40 2.82", "S 3.98 1.40 -0.23", "S -0.78 4.16 -0.23", "S 2.39 4.15 -0.23"]}, {"method": "HSE06", "charge": -1, "stable_for_fermi_levels_eV": [0.28, 1.44], "net_spin_μB": 0, "structure": "One N lies 0.56 Å from a 3-fold site of S, with 3 Mo at 2.01 Å. One Se lies on a 3-fold site of S, with 3 Mo at 2.50 to 2.51 Å and 7 S at 3.18 to 3.20 Å. Those two atoms are 3.90 Å apart.", "energy_eV": {"HSE06": -4046.535}, "of_which_Kumagai_Oba_correction_eV": 0.143, "nearest_atoms": ["N 0.78 -0.45 1.73", "Se -0.78 0.45 -1.73", "Mo -0.71 0.41 2.76", "Mo 2.27 0.41 2.76", "Mo 0.78 -2.17 2.76", "Mo 0.81 -0.47 -3.43", "Mo -2.39 -0.47 -3.42", "Mo -0.79 2.30 -3.42", "S 0.78 -0.45 4.43", "S 2.34 2.24 1.19", "S -0.78 2.24 1.20", "S -0.77 -3.15 1.20", "S 2.33 -3.15 1.19", "S -2.33 -0.45 1.20", "S 3.90 -0.45 1.19", "S 2.39 0.45 -1.89", "S 0.80 -2.30 -1.89", "S 0.80 3.21 -1.89", "S -2.38 -2.30 -1.89", "S -3.97 0.46 -1.89", "S -2.38 3.21 -1.90", "S -0.79 0.45 -4.93"], "next_state_found": {"method": "HSE06", "higher_by_eV": {"HSE06": 0.06}, "net_spin_μB": 0, "structure": "One N lies 0.59 Å from a 3-fold site of S, with 3 Mo at 2.01 Å. One Se lies 0.30 Å from a 3-fold site of S, with 3 Mo at 2.51 Å, 1 N at 2.81 Å and 6 S at 3.18 to 3.19 Å. Those two atoms are 2.81 Å apart."}}], "search": {"charges_tried": [-3, -2, -1, 0, 1, 2, 3], "r2SCAN_relaxations_in_the_small_cell": 368, "r2SCAN_relaxations_in_the_main_cell": 15, "HSE06_relaxations": 8}, "host_crystal": {"lattice": "measured (Physical Review B 65, 0921051, 2002), with the atoms relaxed in r²SCAN", "primitive_cell_Å": ["3.1690 0.0000 0.0000", "-1.5845 2.7444 0.0000", "0.0000 0.0000 12.3240"], "atoms_Å": ["Mo 0.0000 1.8296 3.0810", "Mo 1.5845 0.9148 9.2430", "S 0.0000 1.8296 7.6898", "S 1.5845 0.9148 4.6342", "S 1.5845 0.9148 1.5278", "S 0.0000 1.8296 10.7962"], "static_permittivity_in_r2SCAN_xx_yy_zz": [14.9, 14.9, 6.0], "supercells": {"small": {"atoms": 72, "nearest_image_Å": 11}, "main": {"atoms": 120, "nearest_image_Å": 12.7, "matrix": [[4, 0, 0], [0, -1, -1], [3, 5, 0]], "k_point": [0.23, 0.27, 0.25]}, "large": {"atoms": 240, "nearest_image_Å": 17.6}}}, "notes_on_the_results": {"notes_with_values_in_HSE06_unless_they_name_another_method": ["N_S–Se_S(-1) has its parts in two layers, facing each other across the gap between them."]}, "run_times": ["search of many r²SCAN relaxations, four at a time, in the small cell, 10 runs (72 atoms): 1,011 to 2,239 s each on 16 vCPUs (AMD EPYC, Intel Xeon).", "r²SCAN relaxation, in the main cell, 22 runs: 54 to 146 s each on 8 vCPUs (AMD EPYC, Intel Xeon).", "HSE06 band edges, in the primitive cell (6 atoms): 14 s on 32 vCPUs (AMD EPYC).", "r²SCAN band edges, in the primitive cell, 2 runs (6 atoms): 10 s each on 32 vCPUs (AMD EPYC).", "HSE06 relaxation, in the main cell, 9 runs: 6 to 11 s each on one H100.", "r²SCAN relaxation, in the large cell: 50 s on 32 vCPUs (AMD EPYC).", "r²SCAN relaxation, in the large cell, 3 runs: 6 to 8 s each on one H100."]}